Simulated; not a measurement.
{"formula": "Li2ZrF6", "space_group": "P2_1/c", "property": "band gap under pressure", "method": {"name": "r²SCAN, from cells of slightly less and more volume with the shape and atoms relaxed, at 0 K", "program": "dft", "known_error": "In our tests of r²SCAN on nine mostly stiff crystals without moments, the gap's dE/d ln V was on average 1.0 eV from the measured one and its dE/dP 7 meV per GPa, though a soft crystal's error per GPa can be many times that."}, "notes": ["The remaining notes are on the crystal's structure and ground state.", "The measured crystal that matches it was made under high pressure, and may be only metastable at normal pressure.", "The gap of a halide in r²SCAN is typically 25 to 35% too narrow, by our tests."], "caution": "Some of these results are doubtful; see the notes after them.", "values": {"gap_slope_with_pressure_meV_per_GPa": 4.5, "gap_slope_with_log_volume_eV": -0.29, "least_direct_gap_slope_with_log_volume_eV": -0.64, "hydrostatic_bulk_modulus_GPa": 65.0}, "structure": {"cell": {"a": 7.444, "b": 4.904, "c": 10.898, "beta": 107.04}, "sites": [["Li", "4e", 0.0369, 0.0339, 0.1601], ["Li", "4e", 0.4078, 0.0021, 0.8057], ["Zr", "4e", 0.2547, 0.0115, 0.5015], ["F", "4e", 0.0454, 0.7292, 0.0428], ["F", "4e", 0.1024, 0.6343, 0.8237], ["F", "4e", 0.2472, 0.1388, 0.902], ["F", "4e", 0.249, 0.2582, 0.1546], ["F", "4e", 0.3993, 0.7296, 0.1541], ["F", "4e", 0.4549, 0.686, 0.9259]], "relaxed_in": "r²SCAN", "starting_structure": "a measured one from the Crystallography Open Database"}, "ground_state": {"method": "r²SCAN", "program": "dft", "energy_above_hull_meV_per_atom": 0, "band_gap_eV": 7.05, "magnetic_order": "none"}, "notes_on_the_results": {"notes": ["With 2% less and more volume (steps of 0.02 in ln V), and the shape and atoms relaxed, the pressure changes by +1.37 and −1.23 GPa, which is a bulk modulus of 65.0 GPa. Each 1% of volume changes a by 0.17%, b by 0.45% and c by 0.37%, and the angles too.", "The r²SCAN gap changes by +6 meV when squeezed and by −6 meV when stretched, so dE/d ln V is −0.29 eV and dE/dP is 4.5 meV per GPa.", "The least direct gap changes by +14 meV when squeezed and by −12 meV when stretched, so its dE/d ln V is −0.64 eV and its dE/dP is 9.9 meV per GPa.", "A slope of under 1 eV in the volume is within the method's error, so even its sign is unsure."]}, "run_times": {"this_property": ["r²SCAN relaxation in a fixed cell, 9 runs (36 atoms, 120 k-points): from 30 s (2 steps) to 75 s (5 steps) on 16 vCPUs (Intel Xeon), summing to 7.8 min.", "r²SCAN single point with band energies, 3 runs (36 atoms, 24 k-points, bands at 56 k-points): 11 to 16 s each on 16 vCPUs, summing to 41 s.", "Together these used 2.3 vCPU-hours."]}}